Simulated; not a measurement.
{"formula": "Y4Ni3C5", "space_group": "C2/m", "property": "optical response and colour of a metal", "method": {"name": "r²SCAN", "program": "dft", "known_error": "In our tests on 21 metals, its reflectance near 633 nm missed the measured one by 4 percentage points in the median, but by 19 to 28 in copper, TiN and AuAl₂, and in an earlier test by 38 in VN."}, "notes": ["The spectrum is that of independent particles, without local fields or spin–orbit coupling. The free electrons' damping isn't calculated, but taken as 0.1 eV. The transitions between bands are smeared by 0.1 eV, and their lifetimes, which would smooth peaks and dips, are left out.", "A reflectance is a flat surface's at normal incidence, and the colour is that of its mirror reflection in daylight. They and ε are means over polarisations. The film is free-standing and has that mean ε, and the sunlight is AM1.5G. The sphere is far smaller than the wavelength, and a value for a range is a mean over photon energy.", "The lowest plasmon is taken as the first energy at which ε₁ rises through zero with an ε₂ under 2, or under 5 if that zero is sharp. The strongest peak of energy loss can lie far higher. Over 8 eV ε₁ often grazes zero, so the plasmon can be many eV wide, and another zero could have counted. Its energy hasn't been tested against measurement."], "values": {"unscreened_plasma_energy_of_free_electrons_eV": 2.3, "least_unscreened_plasma_energy_over_polarisations_eV": 1.59, "polarisation_of_plasmon_and_onset": "in the direction in which the crystal conducts best", "lowest_plasmon_eV": 14.14, "interband_onset_eV": null, "reflectance_percent": {"450 nm": 38, "550 nm": 41, "633 nm": 47, "650 nm": 48}, "permittivity_at_633_nm": {"ε1": 0.15, "ε2": 9.9}, "interband_ε2": {"0.5 eV": 39, "0.75 eV": 41, "1 eV": 25, "1.25 eV": 18, "1.5 eV": 17, "2 eV": 9.7, "3 eV": 8.8, "5 eV": 6.0}, "colour_CIELAB": {"L*": 71, "a*": 2, "b*": 4, "C*": 5}, "sunlight_absorbed_by_an_opaque_piece_percent": 51, "daylight_through_a_10_nm_film_percent": 42, "width_of_hyperbolic_range_eV": 0.0, "absorption_of_a_small_sphere_in_water_um2_per_um3": {"400 to 700 nm": 22, "700 to 1350 nm": 6.6}, "mean_interband_ε2_from_800_to_2500_nm": 28}, "structure": {"cell": {"a": 11.337, "b": 3.668, "c": 9.235, "beta": 114.14}, "sites": [["Y", "4i", 0.1053, 0, 0.4086], ["Y", "4i", 0.2588, 0, 0.8305], ["Ni", "2a", 0, 0, 0], ["Ni", "4i", 0.4499, 0, 0.1646], ["C", "2b", 0, 0.5, 0], ["C", "4i", 0.3014, 0, 0.3805], ["C", "4i", 0.3961, 0, 0.3269]], "relaxed_in": "r²SCAN", "starting_structure": "a calculated one from the Alexandria database"}, "ground_state": {"method": "r²SCAN", "program": "dft", "energy_above_hull_meV_per_atom": 48, "magnetic_order": "none"}, "notes_on_the_results": {"notes": ["The free electrons' plasma energy is 2.30 eV (2.9 at 19° from c, 2.2 along b and 1.6 at 43° from a). The plasmon is given for light polarised in the direction in which the crystal conducts best. That polarisation's ε₁ first rises through zero at 3.45 eV, but with an ε₂ of 5.8 that is too damped to count as a plasmon. The lowest zero that is sharp, or has little loss, is the plasmon at 14.14 eV.", "For light polarised in the direction in which the crystal conducts best, the ε₂ of the transitions between bands is already over 1 at 0.3 eV, the lowest energy that is looked at, so no onset is given. A clear window, in which it stays under 1 just above the plasmon, is looked for only where the plasmon lies under 5 eV.", "At 633 nm, by axis, ε is −5.9 + 10i at 20° from c, −1.8 + 9.7i along b and 8.2 + 9.7i at 44° from a. Depending on the polarisation, the reflectance runs from 36 to 58%, a contrast of 22 points.", "The absorption of a small sphere of it in water has no strong, clear peak between 0.5 and 5 eV, but rises to 47 μm² per μm³ by 5 eV. The sphere's plasmon needs ε₁ near −3.5 and a small ε₂.", "From 0.3 eV, the lowest energy that is looked at, to 3.59 eV, ε₁ is negative for one polarisation and positive for another, and that is the widest of several such stretches. But to count as hyperbolic it has to be larger in size than ε₂ in both, and no such range is 0.05 eV wide. Within that stretch it comes nearest at 1.80 eV, where ε is −10 + 13i at 23° from c and 7.8 + 9.3i at 47° from a."]}, "run_times": {"this_property": ["r²SCAN single point with independent-particle optics (12 atoms, 400 k-points, 89 empty bands): 11 min on 16 vCPUs (AMD EPYC)."]}}